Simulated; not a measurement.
{"formula": "Ag4Zn3", "space_group": "P6/mmm", "property": "electric field gradients and quadrupole couplings", "method": {"name": "r²SCAN", "program": "dft", "known_error": "In our tests on 74 crystals, 83 quadrupole couplings of various elements lay typically 10% from the measured ones, and within 25% four times in five, though small ones can be far off."}, "notes": ["The gradients are for atoms at rest. Vzz is the tensor's principal value of largest size. A coupling is the size of eQVzz/h, for the isotope's tabulated quadrupole moment Q (Stone, IAEA, INDC(NDS)-0833, 2021). A site's number counts its element's sites in the structure's order."], "caution": "Some of these results are doubtful; see the notes after them.", "structure": {"cell": {"a": 4.951, "c": 5.304}, "sites": [["Ag", "2c", "1/3", "2/3", 0], ["Ag", "2e", 0, 0, 0.2454], ["Zn", "3g", 0.5, 0, 0.5]], "relaxed_in": "r²SCAN", "starting_structure": "a calculated one from the Alexandria database"}, "values": {"sites": {"Ag1": {"Vzz_1e21_V_per_m2": 1.31, "asymmetry": 0.0}, "Ag2": {"Vzz_1e21_V_per_m2": -6.53, "asymmetry": 0.0}, "Zn": {"Vzz_1e21_V_per_m2": -4.49, "asymmetry": 0.79, "Vzz_axis": "at right angles to c", "isotope": "67Zn", "quadrupole_coupling_size_MHz": 13.2, "highest_NQR_line_MHz": 3.62}}}, "ground_state": {"method": "r²SCAN", "program": "dft", "energy_above_hull_meV_per_atom": 52, "magnetic_order": "none"}, "notes_on_the_results": {"notes": ["At Ag1 and Ag2, a coarser mesh of k-points may change the gradient by up to a quarter, or by 0.04 × 10²¹ V/m² where it is small.", "The remaining notes are on the crystal's structure and ground state.", "Another structure of this formula, one from Alexandria in space group I4/mmm, lies 28 meV per atom below the crystal."]}, "run_times": {"this_property": ["r²SCAN single point with electric field gradients (7 atoms, 4,624 k-points): 10 s on 16 vCPUs (AMD EPYC).", "r²SCAN single point with electric field gradients (7 atoms, 2,028 k-points): 13 s on 4 vCPUs (AMD EPYC).", "Together these used 3.5 vCPU-minutes."]}}